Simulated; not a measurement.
{"formula": "MgHgSe2", "space_group": "C2/m", "property": "band gap under pressure", "method": {"name": "r²SCAN+rVV10, from cells of slightly less and more volume with the shape and atoms relaxed, at 0 K", "program": "dft", "known_error": "In our tests of r²SCAN on nine mostly stiff crystals without moments, the gap's dE/d ln V was on average 1.0 eV from the measured one and its dE/dP 7 meV per GPa, though a soft crystal's error per GPa can be many times that."}, "notes": ["The slopes leave out spin–orbit coupling, which can change them.", "The remaining notes are on the crystal's structure and ground state.", "Without spin–orbit coupling, a narrow gap in r²SCAN+rVV10 of a compound of Sb, Te, Hg or Tl can be too wide as well as too narrow."], "caution": "Some of these results are doubtful; see the notes after them.", "structure": {"cell": {"a": 7.319, "b": 3.928, "c": 6.783, "beta": 85.23}, "sites": [["Mg", "2a", 0, 0, 0], ["Hg", "2d", 0, 0.5, 0.5], ["Se", "4i", 0.32, 0, 0.2079]], "relaxed_in": "r²SCAN+rVV10", "starting_structure": "a calculated one from the Alexandria database"}, "values": {"gap_slope_with_pressure_meV_per_GPa": null, "gap_slope_with_log_volume_eV": null, "least_direct_gap_slope_with_log_volume_eV": 0.18, "hydrostatic_bulk_modulus_GPa": 24.5}, "ground_state": {"method": "r²SCAN+rVV10", "program": "dft", "energy_above_hull_meV_per_atom": 75, "band_gap_eV": 1.17, "band_gap_with_spin_orbit_eV": 1.12, "magnetic_order": "none"}, "notes_on_the_results": {"notes": ["With 2% less and more volume (steps of 0.02 in ln V), and the shape and atoms relaxed, the pressure changes by +0.53 and −0.45 GPa, which is a bulk modulus of 24.5 GPa. Each 1% of volume changes a by 0.31%, b by 0.21% and c by 0.39%, and the angles too.", "The r²SCAN+rVV10 gap changes by −8 meV when squeezed and by +21 meV when stretched. Those make no single slope, as the top of the valence bands moves to another k-point when squeezed. The squeezed side alone gives a dE/d ln V of 0.41 eV and the stretched side 1.05, and neither counts as a result.", "The least direct gap changes by −4 meV when squeezed and by +3 meV when stretched, so its dE/d ln V is 0.18 eV and its dE/dP is −7.2 meV per GPa.", "A slope of under 1 eV in the volume is within the method's error, so even its sign is unsure.", "The remaining notes are on the crystal's structure and ground state.", "The crystal's relaxation moved far from the starting structure.", "Another structure of this formula, one from Alexandria in space group Pmn2_1, lies 40 meV per atom below the crystal."]}, "run_times": {"this_property": ["r²SCAN+rVV10 relaxation in a fixed cell, 9 runs (4 atoms, 400 k-points): from 7 s (3 steps) to 16 s (4 steps) on 16 vCPUs (Intel Xeon), summing to 94 s.", "r²SCAN+rVV10 single point with band energies, 3 runs (4 atoms, 96 k-points, bands at 77 k-points): 7 s each on 4 vCPUs (Intel Xeon), summing to 21 s.", "Together these used 26 vCPU-minutes."]}}